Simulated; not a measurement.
{"formula": "BaAl4O7", "space_group": "C2/c", "property": "refractive index and optical absorption", "method": {"name": "r²SCAN by independent particles, moved to HSE06's gap, without excitons, local fields, phonons or spin–orbit coupling", "program": "dft", "known_error": "In our tests on 54 crystals with direct gaps over 1.2 eV, it missed the refractive index measured below the gap by 3% on average, while Abbe numbers were about a quarter too high, and absorption near the edge was often only half the measured."}, "notes": ["The remaining notes are on the crystal's structure and ground state.", "The gap in r²SCAN is typically 20 to 30% too narrow, by our tests."], "structure": {"cell": {"a": 13.2, "b": 9.247, "c": 5.613, "beta": 104.46}, "sites": [["Ba", "4e", 0, 0.1977, 0.25], ["Al", "8f", 0.1239, 0.4351, 0.7849], ["Al", "8f", 0.1736, 0.085, 0.7943], ["O", "4e", 0, 0.4934, 0.25], ["O", "8f", 0.1246, 0.0287, 0.0413], ["O", "8f", 0.1336, 0.2582, 0.6977], ["O", "8f", 0.1878, 0.4488, 0.1092]], "relaxed_in": "r²SCAN", "starting_structure": "a guess, made by putting other elements into another crystal's structure, and relaxing or resizing it with learned potentials"}, "values": {"refractive_index_at_long_wavelengths": 1.62, "electronic_permittivity": 2.62, "refractive_index_at_589_nm": 1.63, "refractive_index_at_589_nm_by_polarisation": {"at 30° from a": 1.62, "along b": 1.64, "at 45° from c": 1.64}, "birefringence_at_long_wavelengths": 0.021, "birefringence_at_589_nm": 0.022, "abbe_number": 63, "onset_of_direct_absorption_at_1_per_μm_eV": 6.63, "onset_above_band_gap_eV": 1.21, "onset_of_direct_absorption_at_10_per_μm_eV": 7.52, "direct_absorption_at_589_nm_per_μm": 0, "efficiency_of_an_ideal_solar_cell_0.5_μm_thick_by_direct_absorption_percent": 0.0}, "ground_state": {"method": "r²SCAN", "program": "dft", "energy_above_hull_meV_per_atom": 16, "magnetic_order": "none"}, "notes_on_the_results": {"notes": ["Every transition is moved up by 1.07 eV, which makes the least direct gap 5.42 eV, as in HSE06. That is also its band gap.", "The transition across r²SCAN's least direct gap, at Γ, is weak: its Kane energy 2|p|²/m is 0.36 eV, as a mean over polarisations. The first transition at that point whose mean Kane energy is 1 eV or more lies 1.39 eV higher.", "Direct absorption that is under 1 per μm, but can still matter in a thick piece, begins at the least direct gap of 5.42 eV.", "Some polarisation reaches 1 per μm at 5.57 eV, and at 6.92 eV all of them do, a spread of 1.35 eV.", "Up to 12 eV, the mean ε₂, smoothed, has a peak of 2.8 at 10.0 eV.", "The onsets share the error of HSE06's gap. In our tests on crystals other than halides to which it gave 4 to 6 eV, HSE06 missed 14 measured band gaps by 0.4 eV on average, nearly always too narrow, and 28 edges of absorption by as much, either way."]}, "run_times": {"this_property": ["HSE06 single point with band energies (24 atoms, 18 k-points, bands at 3 k-points): 63 s on 16 vCPUs (AMD EPYC).", "r²SCAN single point with independent-particle optics, 2 runs (24 atoms, 60 k-points): 16 s (1 k-point for the optics, 52 empty bands) and 8.3 min (82 empty bands) on 4 vCPUs (AMD EPYC).", "Together these used 51 vCPU-minutes."]}}